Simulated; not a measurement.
{"formula": "Ca2Au3As", "space_group": "Fmmm", "property": "Bader charges", "method": {"name": "r²SCAN, with Bader's analysis of the density", "program": "our DFT code", "known_error": "In our tests on over 100 crystals, our DFT code's and VASP's mean charges of an element differed by 0.01 e in the median, and by about 0.3 e at most, in perchlorates, where our DFT code's match a calculation with all the electrons."}, "notes": ["A Bader charge is not an oxidation state: in a salt it's usually smaller, and in an alloy it also counts how the atoms share the space.", "Our own script averages the atoms' charges, and gives any maximum of the density on a bond between two like atoms of a non-metal or metalloid to those atoms.", "Electrons between the atoms, as in an electride, count as an atom's unless the density has a maximum there.", "The values leave out spin–orbit coupling."], "structure": {"cell": {"a": 7.517, "b": 9.129, "c": 15.791}, "sites": [["Ca", "8f", 0.25, 0.25, 0.25], ["Ca", "8g", 0.2371, 0, 0], ["Au", "8i", 0, 0, 0.1722], ["Au", "16m", 0, 0.2436, 0.4143], ["As", "8i", 0, 0, 0.3357]], "relaxed_in": "r²SCAN", "starting_structure": "a calculated one from the Alexandria database"}, "values": {"mean_charges_e": {"Ca": 1.48, "Au": -0.76, "As": -0.67}, "mean_basin_volumes_Å3": {"Ca": 13.8, "Au": 27.4, "As": 25.6}}, "ground_state": {"method": "r²SCAN", "program": "our DFT code", "energy_above_hull_meV_per_atom": 36, "magnetic_order": "none"}, "run_times": {"this_property": ["Our DFT code, r²SCAN single point with Bader charges (12 atoms, 320 k-points): 43 s on 4 vCPUs (AMD EPYC)."]}}